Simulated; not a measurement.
{"formula": "CaLu2O4", "space_group": "Pnma", "property": "large polarons", "method": {"name": "r²SCAN, by Fröhlich's model and Feynman's solution of it, from the band masses, the Born charges and the vibrations at Γ", "program": "dft", "known_error": "In our tests on six simple semiconductors and halides, the electrons' coupling lay within 20% of the value that follows from measurements in five (listed by Devreese, arXiv:cond-mat/0004497) and was half of it in CuCl (whose measured phonon we took from memory), and holes, edges of d or f bands and compounds of Pb, Bi or Po weren't tested."}, "notes": ["r²SCAN puts lutetium's filled 4f level too high, which may make the holes too heavy. In our tests on 66 wide-gap oxides of Lu, their conductivity mass in r²SCAN was typically 1.5 times that on HSE06's bands, and in 20 it was over twice that.", "Masses are in electron masses, at the polar phonons' energy from each band edge, and α is the Fröhlich coupling. The model leaves out short-range forces, which can trap a carrier whatever its α.", "The remaining notes are on the crystal's structure and ground state.", "The gap in r²SCAN is typically 20 to 30% too narrow, by our tests."], "structure": {"cell": {"a": 9.695, "b": 3.285, "c": 11.549}, "sites": [["Ca", "4c", 0.2454, 0.25, 0.1489], ["Lu", "4c", 0.0771, 0.25, 0.8895], ["Lu", "4c", 0.0783, 0.25, 0.3875], ["O", "4c", 0.0783, 0.25, 0.58], ["O", "4c", 0.2868, 0.25, 0.8186], ["O", "4c", 0.3686, 0.25, 0.5216], ["O", "4c", 0.4906, 0.25, 0.2857]], "relaxed_in": "r²SCAN", "starting_structure": "a measured one from the Crystallography Open Database"}, "values": {"electron_frohlich_coupling": 3.25, "electron_polaron_binding_meV": 186, "electron_polaron_mass_m_e": 1.7, "hole_frohlich_coupling": 5.79, "hole_polaron_binding_meV": null, "hole_polaron_mass_m_e": null, "mean_longitudinal_polar_phonon_meV": 55}, "ground_state": {"method": "r²SCAN", "program": "dft", "energy_above_hull_meV_per_atom": 32, "magnetic_order": "none"}, "notes_on_the_results": {"notes": ["ε∞ is 4.00 and ε₀ is 29.6, and 1/ε∞ − 1/ε₀, as a mean over directions, is 0.213. The longitudinal polar modes that screen most lie between 29 and 80 meV.", "Electrons, at Γ: the conductivity mass is 0.81, and α uses ⟨√m⟩² = 0.83. Summed over the polar modes, α is 3.25, and with a mean phonon of 55 meV the length √(ħ/2mω) is 9.2 Å. The polaron is bound by 186 meV, and its mass is 1.7.", "Holes, at Γ: the conductivity mass is 2.6, and α uses ⟨√m⟩² = 2.9. Summed over the polar modes, α is 5.79, and with a mean phonon of 56 meV the length √(ħ/2mω) is 4.9 Å. The polaron is bound by 363 meV, and its mass is 23. With the band's anisotropy, the coupling adds to the polaron's mass, to first order, as α = 7.55 would in a round band. By direction and band, the masses run from about 0.84 to 5.9 or more, so one mass stands for them only roughly. The polaron's binding and mass count as no value, since so strongly coupled a carrier may well trap itself and hop, which a large polaron's model doesn't describe.", "Each band within 0.12 eV of an edge is calculated out to 0.4 Å⁻¹ from it, and interpolated smoothly between the calculated directions. The conductivity mass is from the carriers' mean squared speed in those bands, by Boltzmann's weights. Their kT is set to two fifths of the phonons' energy, so that a parabolic band's current would be carried at that energy.", "For the coupling and the range of masses, a band is taken as a parabola in each direction, which understates α and the polaron's mass where it flattens further out. Where it doesn't reach the phonons' energy, the parabola is fitted where it comes nearest to that, and is rough. In the coupling, a split-off band counts by its Boltzmann factor at 300 K, or is left out if it's over 0.04 eV away and flat in some direction. A polaron's mass is the conductivity mass times the factor that Feynman's whole solution gives for the ellipsoid that best fits its band."]}, "run_times": {"this_property": ["r²SCAN DFPT Γ-point phonons, permittivity and Born charges with their ground state (28 atoms, 24 k-points, 160-point k-mesh for the field's response in a reduced basis): 13 min on 16 vCPUs (AMD EPYC).", "r²SCAN single point with band energies (28 atoms, 24 k-points, bands at 56 k-points): 30 s on 16 vCPUs (Intel Xeon).", "Together these used 3.7 vCPU-hours."]}}